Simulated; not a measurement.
{"formula": "NiSc2NpO8", "space_group": "C2/m", "property": "magnetic ground state among collinear orders", "method": {"name": "r²SCAN+U (U = 2.4 eV on Ni)", "program": "dft", "known_error": "On oxides and halides with a U in our tests, it told rightly whether a magnet has a net moment or is an antiferromagnet in 158 of 184, missed measured ordered moments by 0.3 μB on average, and gave an order to 10 of 11 that really have none."}, "notes": ["The moments are spins alone, and a site's is that within a sphere whose radius is about 0.4 of its atom's shortest bond.", "A label such as O1 counts that element's sites, in the structure's order.", "The values with spin–orbit coupling rest on a further run, with no atom moved and the spins started along c. All the others leave it out.", "In our tests on oxides, the gap in r²SCAN with a U missed measured ones by 0.5 eV on average, and was about as often too wide as too narrow."], "caution": "Some of these results are doubtful; see the notes after them.", "values": {"magnetic_order": "ferromagnetic", "kind_of_order_is_decided_in_this_method": false, "net_moment_μB_per_formula_unit": 1.0, "magnetisation_T": 0.081, "site_moments_μB": {"Ni": 1.03, "O1": -0.05, "O3": -0.05, "O4": 0.03}, "with_spin_orbit": {"sizes_of_spin_moments_μB": {"Ni": 1.02}, "net_spin_moment_μB_per_formula_unit": 1.0}, "without_it_on_the_same_k_points": {"sizes_of_spin_moments_μB": {"Ni": 1.03}, "net_spin_moment_μB_per_formula_unit": 1.0}, "list_of_orders": [{"order": "parallel spins", "energy_meV_per_magnetic_atom": 0}, {"order": "spins opposed in none of the Ni–Ni pairs at 4.76 Å and all at 6.41 Å", "energy_meV_per_magnetic_atom": 0.1}, {"order": "spins opposed in all of the Ni–Ni pairs at 4.76 Å and none at 6.41 Å", "energy_meV_per_magnetic_atom": 0.4}, {"order": "spins opposed in all of the Ni–Ni pairs at 4.76 Å and all at 6.41 Å", "energy_meV_per_magnetic_atom": 0.4}]}, "structure": {"cell": {"a": 6.928, "b": 6.532, "c": 6.408, "beta": 94.68}, "sites": [["Ni", "2a", 0, 0, 0], ["Sc", "4i", 0.4764, 0, 0.2286], ["Np", "2c", 0, 0, 0.5], ["O", "4g", 0, 0.291, 0], ["O", "4h", 0, 0.3034, 0.5], ["O", "4i", 0.1774, 0, 0.2373], ["O", "4i", 0.1984, 0, 0.723]], "relaxed_in": "r²SCAN+U (U = 2.4 eV on Ni)", "starting_structure": "a calculated one from the Alexandria database"}, "ground_state": {"method": "r²SCAN+U", "program": "dft", "energy_above_hull_meV_per_atom": 126}, "notes_on_the_results": {"notes": ["By their coarse meshes of k-points, the list's energies can be several meV off.", "The lowest orders that were compared lie within 1 meV per magnetic atom of each other, so in this method the crystal would order only below about 10 K, if at all, unless other pairs of spins couple more strongly.", "The magnetic order is undecided, since the lowest states are too close to rank with confidence. One of them has opposed spins and no net moment, and the values are for another.", "This is the lowest state found from seven collinear starts. The list's distances and energies, per Ni, are from rougher runs with fewer k-points, on the structure relaxed from parallel spins. With the full k-points, and relaxed only where that promised a gain, the best other state lies 0.1 meV per Ni higher. The gap depends on the order: in r²SCAN+U and on the same k-points, another state, with opposed spins and no net moment, has a gap that is 0.15 eV wider. The list leaves out further states, from +0.8 up.", "The electrons with a U may settle in several states, and this is the lowest that a search found in this cell."]}}